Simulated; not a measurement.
{"step": "Ga–H + H on an anion → bare Ga + H₂, in a cell of charge +1", "site": "a dangling bond on Ga, backed by three N", "place": "0.6 Å into the Al₀.₂₅Ga₀.₇₅N from interface 1, the metal face, (0001), of Al₀.₂₅Ga₀.₇₅N under Si₃N₄", "stack": "Si₃N₄ on the polar faces of Al₀.₂₅Ga₀.₇₅N", "series": ["the step X–H + H on an anion → bare X + H₂, in a cell of charge +1 (X is the site's own atom), at the dangling bonds in a stack of Si₃N₄ on the polar faces of Al₀.₂₅Ga₀.₇₅N", "X–H + H on an anion → bare X + H₂, in a cell of charge +1 (X is the site's own atom), at the dangling bond that H160 leaves in a stack of Si₃N₄ on the polar faces of Al₀.₂₅Ga₀.₇₅N, and in stacks of the same bonding, by the channel's share of Al"], "model": "The clean cell has 292 atoms and is 11.5 × 11.5 Å in the plane. It repeats 12 Å of Al₀.₂₅Ga₀.₇₅N and 11 Å of amorphous Si₃N₄, with no vacuum. In the plane the Al₀.₂₅Ga₀.₇₅N has r²SCAN's lattice constant of GaN (a = 3.184 Å). About a quarter of each plane's cations are Al, at random, but its band edges are an ordered alloy's. The film is one small network of about 3.0 g/cm³, which stands in for the glass. 10% of its atoms are H, which its band edges and permittivity leave out. Interface 1 has ten Ga–N and three Al–N bonds to the film. Interface 2 has seven N–Si bonds to the film, with three threefold N atoms left unbonded to it. Both faces' bonding was chosen by counting electrons, to fill every bond and to offset the crystal's polarisation. In r²SCAN the highest filled level, which lies mostly on N in the film, is 0.5 eV over the channel's valence edge. The cell has one twofold N atom, five fourfold N atoms and one fivefold Si atom. The cell has the bonds of a model of Si₃N₄ on the polar faces of GaN. That is one of 48 networks that were annealed by switching bonds under a model of springs, with 21 H atoms on chosen sorts of site. The learned potential PET-MAD relaxed the lowest, and r²SCAN chose among eight for a low energy, a clean gap, a small field in the channel and a usual density. The cell was aged until 47 anneals and pushes with PET-MAD proposed nothing that r²SCAN put 0.01 eV lower. r²SCAN then relaxed its atoms and its period. A real interface has many local structures, and this is only one.", "method": "Plane-wave PAW DFT in our DFT code, with waves that fade out about a cutoff of 510 eV and end at 561, the one k-point (¼, ¼, ¼) and 0.01 eV of Gaussian smearing. A model of springs sketched routes for this step, with its possible partners and the sides from which they meet. A learned potential followed those, and proposed 4 routes. The meta-GGA r²SCAN took a single point at each one's top, and relaxed the ends of the lowest 2, with all atoms free in a fixed lattice. It ran a climbing-image nudged elastic band of five inner images on 1 of them. The screened hybrid HSE06 then relaxed that route's ends and band again. The values in the double range-separated hybrid HISS are single points on HSE06's structures. A charge's periodic images are removed by this study's own solution of Komsa and Pasquarello's model for layered dielectrics. A band edge is the bulk's in the same functional, lined up by the potential in its layer. Every functional's start, top and end were solved with a search for lower electronic states. This is one step at one site of one model, and another mechanism can be lower. The energies have no vibrations, tunnelling or temperature.", "known_errors": "Against 10 measured activation energies of H₂'s reaction with dangling bonds and of the H's loss, with zero-point terms, HSE06 was 0.35 eV off on average (16% of their size). That missed our marks, but beat predicting no change between like cases. The others' mean misses were: HISS 0.36 eV (17%), r²SCAN 0.39 eV (18%). At the Si and Ge of a channel, its barriers counted from H₂ in the gas were on average 0.33 eV too low (21%), and its energies to free an H atom 0.48 eV too high (18%). Some of the measured barriers count from H₂ dissolved in the oxide, which could move that first error by 0.1 eV (6%) either way. Those are all in Si, SiGe, SiC or SiO₂, and no other material's, passivant's or step's energy was checked. This stack's HSE06 barrier for holes from Al₀.₂₅Ga₀.₇₅N into amorphous Si₃N₄, at its (0001) face, is 0.83 eV (19% of the latter layer's calculated gap) under one laboratory's measurement. This stack's HSE06 barrier for electrons from Al₀.₂₅Ga₀.₇₅N into amorphous Si₃N₄, at its (0001) face, is 0.70 eV (94%) over one laboratory's measurement. At the nitride's K centre (a dangling bond on Si with three N behind it), HSE06 had the neutral's spin on that Si, as measured, at 6 of 6 sites, and the measured negative U at 2 of 6 sites (with no value at 1). The mean of its two levels was 1.22 eV too low (27% of the gap). This is no independent check. In 162 cases drawn at random, a wider search from another seed found a top over 0.1 eV lower in r²SCAN for 11, by up to 1.05 eV (65% of its barrier). In 124 cases, VASP's r²SCAN barrier on the same structures differed by 0.01 eV on average (0.9%). A site alone was relaxed once from the clean stack's structure, with no search for lower forms. ", "conventions": "The reaction energy is the end's less the start's. Each is this route's own local minimum, with the reactants or the products side by side, and their lowest form can lie well under it. Atoms keep their numbers in the clean stack, but for added ones and the site's own H, which follow those, and z runs across the layers. Each near atom is given in one periodic image, so a bond may cross the cell's edge. An IAO charge is an atom's charge in our DFT code's intrinsic atomic orbitals. This thin cell's gap is wider than the bulk's, so it can hold a carrier on atoms that it would leave in a thick layer.", "bonds_in_HSE06": {"broken": ["Ga137–H293", "N272–H294"], "formed": ["H293–H294"]}, "barrier_eV": {"HSE06": 1.35, "HISS": 1.45, "r²SCAN": 1.3}, "reverse_barrier_eV": {"HSE06": 0.4, "HISS": 0.5, "r²SCAN": 0.39}, "reaction_energy_eV": {"HSE06": 0.94, "HISS": 0.96, "r²SCAN": 0.92}, "eV over the neutral dangling bond alone, H₂ in the gas and a hole at the valence edge of Al₀.₂₅Ga₀.₇₅N": {"start": {"HSE06": -3.72, "HISS": -4.29, "r²SCAN": -3.08}, "top": {"HSE06": -2.37, "HISS": -2.84, "r²SCAN": -1.78}, "end": {"HSE06": -2.77, "HISS": -3.33, "r²SCAN": -2.16}}, "agreement_of_the_functionals": {"spread_of_the_barrier": "0.15 eV, or 11% of HSE06's barrier", "all_give_the_reaction_energy_one_sign": true}, "paths": {"HSE06": {"distance_along_it_angstrom": [0.0, 0.58, 1.11, 1.58, 2.23, 2.79, 3.39], "uncorrected_energy_eV": [0.0, 0.12, 0.63, 1.35, 1.08, 0.98, 0.95], "lengths_angstrom": {"Ga137–H293": [1.63, 1.58, 1.61, 1.8, 2.07, 2.18, 2.2], "N272–H294": [1.01, 1.01, 1.06, 1.46, 2.03, 2.37, 2.73], "H293–H294": [2.34, 2.01, 1.45, 0.92, 0.77, 0.76, 0.76]}}, "r²SCAN": {"distance_along_it_angstrom": [0.0, 0.6, 1.14, 1.65, 2.2, 2.84, 3.43], "uncorrected_energy_eV": [0.0, 0.11, 0.6, 1.31, 1.1, 0.96, 0.93], "lengths_angstrom": {"Ga137–H293": [1.63, 1.58, 1.6, 1.79, 2.02, 2.16, 2.2], "N272–H294": [1.01, 1.01, 1.05, 1.48, 1.97, 2.38, 2.75], "H293–H294": [2.36, 2.05, 1.48, 0.92, 0.77, 0.76, 0.76]}}}, "hydrogen's_vibrations_in_r²SCAN": {"moving_atoms_with_all_others_held": ["H293", "H294"], "harmonic_modes_per_cm": {"start": [681, 817, 921, 982, 1582, 3443], "top": ["651i", 523, 1033, 1280, 1418, 2016], "end": [225, 350, 460, 636, 763, 4115]}, "zero_point_energy_to_add_eV": {"barrier": {"H": -0.134, "D": -0.095}, "reverse_barrier": {"H": -0.017, "D": -0.012}, "reaction_energy": {"H": -0.116, "D": -0.082}}}, "rates": {"about": "Estimates as (kT/h) exp(−barrier/kT), with any zero-point term above, and with no entropy or tunnelling. They are for atoms that already lie as at that end, so the supply of a reactant isn't in them. A barrier under 0.15 eV has none, nor has a path with no top between its ends, or an end that is held or that lies over a dip. The isotope ratio is from the harmonic partition functions of the modes above. An error of 0.1 eV is a factor of 18 at 125 °C, and of 6 at 400 °C.", "forward at 125 °C": {"log10_per_second": {"HSE06": -2.5, "HISS": -3.7, "r²SCAN": -1.8}, "spread_in_decades": 1.9, "rate_over_that_with_D_for_every_moving_H": 3.4}, "forward at 400 °C": {"log10_per_second": {"HSE06": 4.0, "HISS": 3.3, "r²SCAN": 4.4}, "spread_in_decades": 1.1, "rate_over_that_with_D_for_every_moving_H": 2.2}, "reverse at 125 °C": {"log10_per_second": {"HSE06": 8.1, "HISS": 6.8, "r²SCAN": 8.2}, "spread_in_decades": 1.4, "rate_over_that_with_D_for_every_moving_H": 2.0}, "reverse at 400 °C": {"log10_per_second": {"HSE06": 10.3, "HISS": 9.5, "r²SCAN": 10.4}, "spread_in_decades": 0.9, "rate_over_that_with_D_for_every_moving_H": 1.9}}, "electrons_in_HSE06": {"gap of Al₀.₂₅Ga₀.₇₅N, eV": 3.72, "start": {"iao_charges": {"H293": -0.19, "H294": 0.3, "Ga137": 0.71, "N272": -0.89}}, "top": {"iao_charges": {"H293": -0.1, "H294": 0.2, "Ga137": 0.81, "N272": -1.02}}, "end": {"iao_charges": {"H293": 0.06, "H294": 0.06, "Ga137": 0.87, "N272": -1.07}}}, "ends_in_HSE06": {"start": [{"atom": "H293", "bonds_angstrom": {"Ga137": 1.627}}, {"atom": "H294", "bonds_angstrom": {"N272": 1.008}}, {"atom": "Ga137", "bonds_angstrom": {"H293": 1.627, "N121": 1.949, "N124": 1.964, "N132": 1.998}, "bond_angles_degrees": [102.9, 105.6, 106.5, 109.9, 112.9, 119.3]}, {"atom": "N272", "bonds_angstrom": {"H294": 1.008, "Si215": 1.774, "Si201": 1.83, "Ga139": 1.984}, "bond_angles_degrees": [88.7, 98.2, 109.3, 117.6, 118.1, 126.3]}], "end": [{"atom": "H293", "bonds_angstrom": {"H294": 0.761}}, {"atom": "H294", "bonds_angstrom": {"H293": 0.761}}, {"atom": "Ga137", "bonds_angstrom": {"N121": 1.883, "N132": 1.899, "N124": 1.9}, "bond_angles_degrees": [115.7, 118.5, 120.8]}, {"atom": "N272", "bonds_angstrom": {"Si215": 1.726, "Si201": 1.75, "Ga139": 1.881}, "bond_angles_degrees": [86.7, 116.0, 129.2]}]}, "near_atoms_in_HSE06_angstrom": {"start": {"H294": [0.8, -0.85, 0.12], "H293": [-0.78, 0.87, 0.03], "N272": [1.55, -0.18, 0.17], "Si201": [1.04, 1.2, 1.26], "Ga137": [-1.07, 0.72, -1.57], "H154": [0.06, -2.2, 0.85], "N132": [0.18, -0.68, -2.22], "N241": [0.12, 0.22, 2.49], "Ga139": [1.96, -0.05, -1.77], "Al144": [-0.2, -2.49, -1.69], "N153": [-0.07, -3.06, 0.3], "Si215": [2.88, -0.51, 1.29], "N157": [1.03, 2.91, 0.48], "N240": [-2.54, -1.9, 0.55], "N124": [-0.64, 2.51, -2.26], "Si203": [-1.54, 0.93, 2.88], "N278": [2.72, 1.15, 1.83], "N121": [-2.85, 0.2, -2.17], "N281": [-1.16, 2.49, 2.43], "N291": [-3.02, 0.55, 2.11], "N289": [2.45, -1.54, 2.52], "Ga142": [-3.17, -1.61, -1.4], "N261": [-1.6, 4.03, 0.39], "N155": [4.46, -0.24, 0.55], "N92": [-1.12, 0.74, -4.72], "Al109": [-0.65, 2.51, -4.17], "Al106": [-2.83, 0.2, -4.1]}, "top, those over 0.1 Å from the start": {"H294": [0.0, 0.0, 0.0], "H293": [-0.85, 0.35, -0.04], "N272": [1.45, -0.07, 0.19], "Si201": [1.15, 1.26, 1.35], "Ga137": [-1.09, 0.64, -1.8], "H154": [0.12, -2.12, 0.71], "N278": [2.77, 1.16, 1.93]}, "end, those over 0.1 Å from the start": {"H294": [-1.13, 0.46, 0.15], "H293": [-1.28, 1.21, 0.13], "Si201": [1.16, 1.16, 1.29], "Ga137": [-1.11, 0.68, -2.01], "H154": [0.16, -2.11, 0.69], "Ga139": [1.93, -0.07, -1.65], "N278": [2.78, 1.14, 1.94]}}, "run_times": ["r²SCAN relaxation in our DFT code (292 atoms): 58 s on 16 vCPUs (AMD EPYC).", "r²SCAN single point with a search for lower states in our DFT code, 5 runs (291 to 293 atoms): 127 to 449 s each on 16 vCPUs (AMD EPYC, Intel Xeon).", "sketches of the reaction's routes from a model of springs: 4 s on 2 vCPUs (AMD EPYC).", "searches for saddles and their ends with a learned potential, and not DFT (293 atoms): 32 s on one shared H100.", "r²SCAN single point in our DFT code, 4 runs (293 atoms): 36 to 107 s each on 16 vCPUs (AMD EPYC, Intel Xeon).", "r²SCAN relaxation of a reaction's end in our DFT code, 5 runs (291 to 293 atoms): 79 to 307 s each on 16 vCPUs (AMD EPYC, Intel Xeon).", "r²SCAN elastic band in our DFT code (293 atoms): 574 s on 16 vCPUs (AMD EPYC).", "HSE06 relaxation in our DFT code (292 atoms): 342 s on 16 vCPUs (AMD EPYC).", "HSE06 single point with a search for lower states in our DFT code, 5 runs (291 to 293 atoms): 33 to 42 s each on one H200.", "HSE06 relaxation of a reaction's end in our DFT code, 3 runs (291 to 293 atoms): 13 to 27 s each on one H200.", "HSE06 elastic band in our DFT code (293 atoms): 74 s on one H200.", "HISS single point with a search for lower states in our DFT code, 5 runs (291 to 293 atoms): 52 to 60 s each on one H200.", "r²SCAN displacements of hydrogen in our DFT code, 3 runs (293 atoms): 256 to 574 s each on 16 vCPUs (AMD EPYC, Intel Xeon)."]}